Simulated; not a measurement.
{"formula": "ZnAlAsS", "space_group": "R3m", "property": "point defect", "of": {"defect": "As on S's site"}, "method": {"name": "HSE06 supercell at one k-point, with the atoms held where r²SCAN left them after a search in PBEsol, and corrected for its size", "program": "VASP 6.6.1, with our DFT code for the band gap and the permittivities, and pydefect 0.10.1 for the correction", "known_error": "This sort of defect wasn't checked systematically, but donors' levels deeper than 0.1 eV were 0.3 eV from measured ones on average, and anion vacancies' 0.5 eV; it binds localised holes less deeply than our study in r²SCAN, by up to 2 eV in the widest gaps."}, "notes": ["Charges from +1 to −1 were calculated, in a supercell of 48 atoms whose images lie 10.4 Å apart. There, at one mean-value k-point, away from Γ, VASP relaxed nine defect structures with PBEsol, and then, with r²SCAN, the best at each charge that the defect held. A relaxation stops, often at its first step in the second functional, once it is predicted to gain under 4 meV more in the first or 8 meV in the second, and that gain is counted. One that runs out of steps may have up to 50 meV left. The size correction (after Kumagai and Oba) uses a static permittivity of 9.5 to 9.9 by axis.", "Only the nearest neighbours are listed, so longer bonds may be left out.", "The remaining notes are on the crystal's structure and ground state.", "The gap in r²SCAN is typically 20 to 30% too narrow, by our tests."], "caution": "Some of these results are doubtful; see the notes after them.", "values": {"host_band_gap_eV": 2.27, "stable_charges": [0, -1], "further_charges_may_be_stable": true, "transition_levels": [{"charges": "0/-1", "above_valence_band_eV": null, "below_conduction_band_eV": null}]}, "structure": {"cell": {"a": 3.932, "c": 19.068}, "sites": [["Zn", "3a", 0, 0, 0], ["Al", "3a", 0, 0, 0.4972], ["As", "3a", 0, 0, 0.8733], ["S", "3a", 0, 0, 0.3762]], "relaxed_in": "r²SCAN", "starting_structure": "a calculated one from the Alexandria database"}, "ground_state": {"method": "r²SCAN", "program": "our DFT code", "energy_above_hull_meV_per_atom": 3, "magnetic_order": "none"}, "notes_on_the_results": {"notes": ["VASP then ran HSE06 on three of the defect's structures and on the perfect cell, with the atoms held. Those are the states that were stable in r²SCAN or might become so, and the hybrid hasn't tested any other charge. The valence-band top is the perfect cell's highest level, moved by r²SCAN's step from its k-point to the true top, and the gap of 2.3 eV is HSE06's by our DFT code.", "As the Fermi level rises through the gap, the defect's charge goes from 0 to −1. (0/−1) isn't settled: at a charge of 0, the study in r²SCAN, with self-interaction taken out, traps its hole, and the hybrid binds it less than that study does, and by under 0.6 eV if at all, on a structure from that study. It isn't known whether the defect can turn positive.", "Counting from the valence-band top, the study from r²SCAN's energies, in the same gap, has (0/−1) at 0.31 eV. That study's energy at a charge of 0 isn't plain r²SCAN's, whose self-interaction tends to spread a carrier. The trapped hole's energy is taken from its orbital, as calculated in the same structure without that carrier.", "At a charge of −1, it has 1 Al at 2.37 Å and 3 Zn at 2.39 Å, where S had 1 Al at 2.31 Å and 3 Zn at 2.41 Å.", "With self-interaction taken out, the study in r²SCAN traps a hole 0.31 eV from the valence-band top, at a charge of 0. Methods can differ by half an eV or more on such a carrier, even on one structure.", "These further numbers aren't settled. A state at a charge of 0 isn't counted, since a carrier is bound less than in r²SCAN with its self-interaction taken out. If it is counted, then by HSE06's own states, at 0 and −1, (0/−1) lies 0.16 eV above the valence-band top. At a charge of 0 another structure lies 0.10 eV lower, but there a carrier has a wide orbital, which in so small a cell gains too much by exchange with itself.", "No starting structure put a second hole into the first one's distortion, so a state with two may lie lower than any here, which would deepen its level or add one."]}, "run_times": {"this_property": ["Our DFT code, r²SCAN single point (4 atoms, 108 k-points): 5 s on 4 vCPUs (AMD EPYC).", "Our DFT code, HSE06 single point (4 atoms, 108 k-points): 8 s on 16 vCPUs (AMD EPYC).", "Our DFT code, r²SCAN single point with band energies (4 atoms, 256 k-points, bands at 4 k-points): 6 s on 4 vCPUs (AMD EPYC).", "Our DFT code, r²SCAN DFPT Γ-point phonons, permittivity and Born charges with their ground state (4 atoms, 196 k-points, further k-points of its own for the field's response): 27 s on 4 vCPUs (AMD EPYC).", "pydefect, finite-size charge corrections, 13 runs: 2 to 3 s each on 4 vCPUs, summing to 31 s.", "Its runs, timed or not, include those on the perfect crystal, and the semilocal search for the defect's structures."]}}